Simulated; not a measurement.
{"formula": "LiZnN", "space_group": "F-43m", "property": "quasiparticle band gap", "method": {"name": "G₀W₀ from r²SCAN with the DFT code's correction for the incomplete basis and the self-energy's off-diagonal terms, without phonons or spin–orbit coupling, but for the values that name the coupling", "program": "The DFT code, with the basis correction and the off-diagonal terms from", "known_error": "In our tests on 8 compounds of Zn, G₀W₀ from r²SCAN with the basis correction and the self-energy's diagonal alone missed 4 measured band gaps by 0.3 eV on average (by 11% in the median) and by 0.6 at worst, and was too wide in 3 and too narrow in 1. It lay from 0.13 eV below to 1.20 eV above the 4 measured optical gaps, which excitons can lower, and differed from them by 18% in the median. Spin–orbit coupling was included in those tests. This record also has the off-diagonal terms, which usually narrow the gaps of Zn's oxides. With them and with spin–orbit coupling, in 3 compounds of Zn, G₀W₀ from r²SCAN missed 3 measured band gaps by 0.2 eV on average (by 9% in the median) and by 0.3 at worst, and was too wide in 2 and too narrow in 1."}, "notes": ["For the gap with spin–orbit coupling, each band edge is moved as the coupling moves it in r²SCAN.", "Excitons absorb light below this gap: by some tens of meV in a covalent semiconductor, by up to several tenths of an eV in an oxide, and by 1 to 4 eV where molecular ions or separate groups, such as NO₂⁻ or VO₄³⁻, hold them."], "caution": "The crystal's structure or ground state is in some doubt; see the notes after the results.", "values": {"band_gap_eV": 2.12, "gap_type": "direct", "valence_top_at": "Γ", "conduction_bottom_at": "Γ", "least_direct_gap_eV": 2.12, "numerical_error_eV": 0.25, "quasiparticle_weight_at_valence_top": 0.75, "quasiparticle_weight_at_conduction_bottom": 0.79, "gap_between_the_same_states_in_r²SCAN_eV": 1.05, "gap_between_the_same_states_with_bare_exchange_eV": 8.6, "band_gap_with_spin_orbit_eV": 2.11, "least_direct_gap_with_spin_orbit_eV": 2.11}, "measured": ["The measured band gap is 1.91 eV, at an unstated temperature, taken here to be of the form with space group F-43m (quoted by Dey et al., arXiv:2302.04861, 2023).", "A measured gap includes the effects of vibrations and of spin–orbit coupling, which usually narrow it, and an optical one is lower again by the exciton's binding. Where the gap is indirect, a value that isn't said to be direct or indirect may be the lowest direct gap.", "Measured: band gap 1.98 eV (photoacoustic spectroscopy)."], "structure": {"cell": {"a": 4.863}, "sites": [["Li", "4a", 0, 0, 0], ["Zn", "4b", 0.5, 0.5, 0.5], ["N", "4c", 0.25, 0.25, 0.25]], "relaxed_in": "r²SCAN", "starting_structure": "a measured one from the Crystallography Open Database"}, "ground_state": {"method": "r²SCAN", "program": "dft", "energy_above_hull_meV_per_atom": 0, "band_gap_eV": 1.05, "magnetic_order": "none"}, "notes_on_the_results": {"notes": ["On 512 k-points, with the screening and the empty bands cut off at 100 eV, G₀W₀'s gap is an unconverged 1.76 eV between the two states that form the edges with the basis correction, but before the bands mix. Extrapolating the mesh, from 216 and 512 points, changes that by +0.05 eV. The DFT code's own correction for the incomplete basis, taken from two further runs on that finer mesh, one without it and one with it and with the program's own choice of bands and screening cutoff, changes it by +0.37 eV. The self-energy's off-diagonal terms, which let the bands mix, are from one more run on that mesh, and change the gap by −0.06 eV. The numerical error is about ±0.25 eV, mostly from the basis. The basis's share of that error isn't measured for this crystal, but is taken as 40% of the correction, and at least 0.25 eV. That of the mixing isn't estimated, and is left out.", "G₀W₀ more than doubles r²SCAN's gap, so it depends more than usual on that start. In our tests on 14 such crystals (with an extrapolated basis), a start from HSE06 gave 0.1 to 1.3 eV more, with a median of 0.45.", "Where r²SCAN mixes Zn's filled 3d levels into the valence top, the off-diagonal terms can undo part of that and raise the top, though no second code has checked by how much.", "The weights Z, the gaps between the same states and any remark on the bands' order are for the states before they mix.", "The compact d levels of Zn converge very slowly with the basis in GW, so where they form a band edge, the gap rests on the DFT code's correction for that basis, and may be off by a few tenths of an eV. Its accuracy isn't established for Zn, where the error may be larger.", "Spin–orbit coupling changes r²SCAN's gap by under 0.02 eV.", "The quasiparticle equation is linearised, but for the off-diagonal terms' effect, which is the difference between its roots with and without them. The weights Z are from the runs without the basis correction.", "The DFT code gives the quasiparticle levels and their correction for the basis, and our own scripts extrapolate them in k-points and interpolate them onto a denser mesh of k-points.", "The remaining notes are on the crystal's structure and ground state.", "Learned potentials relaxed some other structures of this formula and put them higher, and DFT didn't calculate them, so one may still be lower."]}, "run_times": {"this_property": ["G₀W₀@r²SCAN quasiparticle energies with their ground state, 2 runs (3 atoms, 75 bands, 100 eV screening cutoff): 5 s (6×6×6 k-mesh) and 22 s (8×8×8 k-mesh) on 4 vCPUs.", "r²SCAN single point with band energies (3 atoms, 7×7×7 k-mesh, bands at 34 k-points): 3 s on 4 vCPUs (AMD EPYC).", "G₀W₀@r²SCAN quasiparticle energies without the basis correction, with their ground state (3 atoms, 8×8×8 k-mesh, 75 bands, 100 eV screening cutoff): 52 s on 4 vCPUs (Intel Xeon).", "G₀W₀@r²SCAN quasiparticle energies with the basis correction, with their ground state (3 atoms, 8×8×8 k-mesh, 59 bands, 100 eV screening cutoff): 50 s on 4 vCPUs (Intel Xeon).", "G₀W₀@r²SCAN quasiparticle energies with the basis correction and off-diagonal terms, with their ground state (3 atoms, 8×8×8 k-mesh, 59 bands, 100 eV screening cutoff): 26 s on 4 vCPUs (Intel Xeon).", "r²SCAN+SOC single point with band energies (3 atoms, 7×7×7 k-mesh, with a search for the band edges over many further k-points): 4 s on 4 vCPUs (AMD EPYC).", "Together these used 11 vCPU-minutes."]}}